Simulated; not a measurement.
{"formula": "MgSeO4", "space_group": "Pnma", "property": "point defect", "of": {"defect": "N on O's site", "site": ["O", "4c", 0.1219, 0.25, 0.7941]}, "method": {"name": "r²SCAN supercell at one k-point, searched from several starting structures in PBEsol, corrected for its size, and set against HSE06's band edges", "program": "VASP 6.6.1, with our DFT code for the band edges and the permittivity, and pydefect 0.10.1 for the correction", "known_error": "Twenty-four acceptors' levels were 0.26 eV from measured ones on average, and mostly too deep; formation energies were 0.5 eV off for Schottky and Frenkel pairs, nearly all in halides, and a like calculation of neutral oxygen vacancies was 0.8 eV off."}, "notes": ["The remaining notes are on the crystal's structure and ground state.", "The gap in r²SCAN is typically 20 to 30% too narrow, by our tests."], "caution": "Some of these results are doubtful; see the notes after them.", "values": {"host_band_gap_eV": 5.63, "stable_charges": null, "transition_levels": [{"charges": "+3/+2", "above_valence_band_eV": null, "below_conduction_band_eV": null}, {"charges": "+2/+1", "above_valence_band_eV": null, "below_conduction_band_eV": null}, {"charges": "+1/0", "above_valence_band_eV": null, "below_conduction_band_eV": null}, {"charges": "0/-1", "above_valence_band_eV": 2.71, "below_conduction_band_eV": 2.91}], "formation_energy_with_fermi_level_at_valence_band_top_eV": {"+3": null, "+2": null, "+1": null, "0": 5.4, "-1": 8.12}, "formation_energy_with_fermi_level_in_mid_gap_eV": 5.3, "growth_for_these_energies": {"chemical_potentials_from_elements_at_0_K_eV": {"N": -1.03, "O": -0.44}, "in_equilibrium_with": ["N₂ gas at 1000 K and 1 bar", "solid MgSeO₃ (structure by analogy)"]}, "unpaired_electrons": {"+3": null, "+2": null, "+1": null, "0": 1, "-1": 0}, "capture_of_a_carrier": {"charge_before": 0, "captures": "electron", "zero_phonon_line_eV": 2.91, "relaxation_energy_eV": 2.87, "mean_phonon_energy_meV": null, "huang_rhys_factor": null, "classical_barrier_to_nonradiative_capture_eV": null, "emission_peak_if_radiative_eV": null, "emission_width_at_300_K_eV": null}}, "structure": {"cell": {"a": 9.035, "b": 6.712, "c": 4.918}, "sites": [["Mg", "4a", 0, 0, 0], ["Se", "4c", 0.1808, 0.25, 0.4756], ["O", "4c", 0.1219, 0.25, 0.7941], ["O", "4c", 0.3644, 0.25, 0.4444], ["O", "8d", 0.1247, 0.0467, 0.3281]], "relaxed_in": "r²SCAN", "starting_structure": "a calculated one from the Materials Project"}, "ground_state": {"method": "r²SCAN", "program": "our DFT code", "energy_above_hull_meV_per_atom": 0, "magnetic_order": "none"}, "notes_on_the_results": {"notes": ["Charges from +3 to −1 were calculated, in a supercell of 96 atoms whose images lie 11.3 Å apart. There, at one mean-value k-point, away from Γ, VASP relaxed 20 defect structures with PBEsol, and then, with r²SCAN, the best at each charge that the defect held. A relaxation stops, often at its first step in the second functional, once it is predicted to gain under 4 meV more in the first or 8 meV in the second, and that gain is counted. One that runs out of steps may have up to 50 meV left. The size correction (after Kumagai and Oba) uses a static permittivity of 7.2 to 8.5 by axis. Of three sites it is on the one that is lowest at a charge of −1, by 0.00 and 0.30 eV in PBEsol. Its other charges were started only there, and on another site its levels may differ.", "Aligned by the mean electrostatic potential, HSE06's valence-band top lies 0.87 eV below r²SCAN's, and its conduction-band bottom 0.48 eV above r²SCAN's, whose gap is 4.27 eV with the supercell's settings. Unless it is said below, a deep level stays put while those edges move, so its depth changes by that edge's shift.", "At a charge of −1, it has 1 Se at 1.64 Å and 2 Mg at 2.08 Å, where O had 1 Se at 1.65 Å and 2 Mg at 2.25 Å. At a charge of 0, with one unpaired electron and 90% of the atoms' spin on one N and one O, it has 1 O at 1.28 Å, where O had 1 Se at 1.65 Å (of which 1 Se is now 2.07 Å away), and lies 0.6 Å off the site, and one O atom has moved 1.7 Å towards the defect's site. At a charge of +1, it has 1 O at 1.19 Å, where O had 1 Se at 1.65 Å (of which 1 Se is now 2.07 Å away), and lies 0.6 Å off the site, and one O atom has moved 1.8 Å towards the defect's site. At a charge of +2, with one unpaired electron and 91% of the atoms' spin on one N and one O, it has 1 O at 1.21 Å, where O had 1 Se at 1.65 Å (of which 1 Se is now 2.30 Å away), and lies 1.4 Å off the site, and one Se atom has moved 1.0 Å away from the defect's site. At a charge of +3, it has 1 O at 1.16 Å, where O had 1 Se at 1.65 Å (of which 1 Se is now 2.25 Å away), and lies 1.4 Å off the site, and one Se atom has moved 1.1 Å away from the defect's site.", "By these energies the crystal can't form from O₂ at 1000 K and 1 bar (−1.10 eV for O), so the growth that needs the least of that gas is taken, whether or not it is the best.", "At a charge of 0 the defect can capture an electron from the conduction-band bottom, which frees 2.91 eV. The atoms then rearrange, by 9.4 amu^½ Å in mass-weighted distance, and give 2.87 eV to phonons, so the emission peaks at 0.04 eV. Of that relaxation, 0.37 eV is the correction for the cell's size, mostly for the ions' polarisation beyond it. The motion and its forces are only those within the cell. An atom moves by 1.5 Å or more, so that distance is too long if a like site lies nearer. By the forces that set off that motion, the phonons' mean energy is 48 meV, and so the Huang–Rhys factor is 60. That makes the band 0.87 eV wide at half its height in the cold, and 1.02 eV at 300 K. The two states' parabolas cross 0.00 eV up, which is the classical barrier to capture without light. Any error in HSE06's gap passes into these energies. One pair of parabolas doesn't describe so long a move, so the phonons' energy, the Huang–Rhys factor and the barrier can't be trusted. By these energies so much of what the capture frees goes to phonons that it would hardly give light, so its peak and width are only for information. The electron is taken from its band's edge, though by this method it first traps itself in this crystal, by 1.25 eV, which would lower the zero-phonon line by as much. In our tests in GaN, this method's emission peaks were 0.15 to 0.9 eV too low.", "Where this defect's charge is +3 or +2, an atom has left its site, or a carrier lies some way off, so the defect has no clear centre. The size correction's point charge is then put at whichever of several places, among the defect's parts, makes the correction largest. One point charge describes so extended a defect only roughly, so those energies and their levels are less sure.", "The size correction reaches 2.0 eV, so the energy at a charge of +3 is less sure. The charge +1 came out stable by no more than this method's error, so it may not be stable at all. No charge more positive than +3 was calculated, though it may reach one, so a level may be missing, and the formation energy too high. Only the nearest neighbours are listed, so longer bonds may be left out. HSE06 often makes so wide a gap too narrow, by a few tenths of an eV or, in the widest, by over 2 eV, so levels may lie further from one edge or both than is given, and one just inside the true gap may be missed. The edges' error also passes into the formation energies of charged states, and of those with a shallow or localised carrier.", "Another form of this crystal is 2 meV per atom lower, so this one may be unstable to a distortion that this supercell can't hold.", "At one or more charges, the potentials at the distant atoms, on which the correction for the supercell's size is aligned, disagree among themselves. So that correction is unusually uncertain there, and the values that it's likeliest to spoil aren't given.", "With two or more holes, this defect may have a lower structure than the search found, since the atoms around it can then bond or move in more ways than were tried. So the values that this is likeliest to change aren't given, and the others are for the structures that were found."]}, "run_times": {"this_property": ["Our DFT code, r²SCAN single point (24 atoms, 36 k-points): 13 s on 4 vCPUs (AMD EPYC).", "Our DFT code, HSE06 single point with band energies (24 atoms, 16 k-points, bands at 2 k-points): 80 s on 16 vCPUs (AMD EPYC).", "Our DFT code, r²SCAN single point with band energies (24 atoms, 90 k-points, bands at 4 k-points): 21 s on 4 vCPUs (AMD EPYC).", "Our DFT code, r²SCAN DFPT Γ-point phonons, permittivity and Born charges with their ground state (24 atoms, 36 k-points, further k-points of its own for the field's response): 57 s on 16 vCPUs (AMD EPYC).", "pydefect, finite-size charge corrections, 24 runs: 2 to 5 s each on 4 vCPUs (AMD EPYC), summing to 76 s.", "Its runs, timed or not, include those on the perfect crystal, and any on an element, but not those behind its hull of competing phases."]}}